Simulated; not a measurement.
{"material": "amorphous Sb₃₆Ge₁₇Te₄₇", "family": "selector and phase-change alloys", "design": {"base": "Te", "second": "Sb", "second_percent": 36, "third": "Ge", "third_percent": 17, "fourth": null, "fourth_percent": 0}, "nominal_atomic_percent": {"Ge": 17.0, "Sb": 36.0, "Te": 47.0}, "method": "One cell of this glass, which learned potentials quenched from the melt and DFT then relaxed. One cell's values scatter about the glass's. The melts were cooled under a load, which was chosen to bring six trial glasses near their measured densities. So fast a quench leaves more disorder than a real glass has, and the composition may really crystallise or unmix. VASP then calculated the cells in r²SCAN+rVV10 at one k-point, without spin. A cell counts as relaxed if no force is over 0.15 eV/Å. A learned potential proposes how the ions follow a strain or a field, and directions in which it slides are pinned. That can leave one cell's modulus a fifth too high. The moduli are Voigt's averages, an upper bound. Neighbours are counted within 0.4 Å of the sum of their covalent radii but not across four-membered rings, and their means are over the atoms. The mean bond length averages each kind of bond's median. The formation energy is from the elements' crystals and molecules, whose runs had their own cutoff and k-meshes, with no correction. The electrons' responses are plain r²SCAN's. The spectrum is of independent electrons on a finer mesh, with the empty bands raised by HSE06's shift. Tauc's line is fitted where α is 100,000 to 400,000 per cm. The index is at 1550 nm, from that spectrum alone. The index leaves out the defects' absorption, below the Tauc gap or under 0.25 eV in r²SCAN. A nearly gapless cell's index can be a fifth from the others'.", "check_against_measurements": {"summary": "Against measurements on chalcogenide films and glasses, this method's mean error, and its root-mean-square error in a change, were: density 3% low and 4% (32 cases, and 1 with no value); Young's modulus 14% low and 20% (32 cases); index 7% high and 11% (18 cases); dielectric constant κ 4% high and 24% (8 cases, and 2 with no value); Tauc gap 22% low and 29% (27 cases). Over amorphous materials of all sorts, they were 1% high and 2% for 50 bond lengths, and 1% high and 13% for 53 coordination numbers. Between like materials the Tauc gap did no better than predicting no change. There were too few cases to judge dielectric constant κ. No formation energy or thermal conductivity was compared.", "properties": {"density": {"bar": "met", "least_change_taken_as_resolved": "10%"}, "Young's modulus": {"bar": "missed, with an error in a change of 20%, against a bar of 13% and 44% for predicting no change", "least_change_taken_as_resolved": "22%"}, "refractive index": {"bar": "missed, with an error in a change of 11%, against a bar of 3.5% and 22% for predicting no change", "least_change_taken_as_resolved": "13%"}, "mean bond length": {"bar": "missed, with an error in a change of 2.7% among films, against a bar of 2% and 22% for predicting no change", "least_change_taken_as_resolved": "4%"}, "mean coordination number": {"bar": "missed, with an error in a change of 13% (15% among films), against a bar of 10% and 69% for predicting no change", "least_change_taken_as_resolved": "17%"}}, "failed": {"Tauc gap, between like materials": "an error in a change of 29%, against a bar of 9% and 24% for predicting no change"}}, "atoms_in_the_cell": {"Ge": 17, "Sb": 36, "Te": 47}, "density_g_per_cm3": 5.832, "youngs_modulus_gpa": 26.971, "mean_coordination": 2.94, "mean_bond_length_angstrom": 2.835, "formation_energy_ev_per_atom": 0.047, "refractive_index": 5.474, "tauc_gap_ev": 0.374, "bulk_modulus_gpa": 19.183, "shear_modulus_gpa": 10.655, "hse06_gap_between_levels_at_gamma_ev": 0.565, "failures": ["It gave no response to a field. The electrons didn't reach self-consistency."], "structure_from_the_learned_potential": {"cubic_cell_side_angstrom": 14.771, "positions_angstrom": {"Ge": [[7.751, 0.058, 11.623], [3.016, 7.224, 3.821], [14.082, 4.1, 3.02], [7.475, 7.228, 10.384], [2.853, 3.185, 1.478], [14.594, 2.879, 11.133], [11.981, 2.349, 0.668], [12.708, 3.662, 6.555], [6.086, 5.338, 1.902], [7.747, 11.208, 10.17], [10.621, 5.404, 9.048], [13.265, 4.666, 10.044], [0.325, 4.555, 6.586], [2.995, 9.346, 7.17], [5.493, 2.261, 4.141], [9.114, 4.395, 14.505], [6.508, 12.902, 5.381]], "Sb": [[5.698, 3.908, 9.47], [13.365, 5.929, 14.207], [6.407, 0.041, 7.292], [1.442, 13.975, 1.122], [4.044, 8.871, 11.277], [6.915, 11.613, 1.559], [4.789, 7.822, 5.856], [4.508, 12.719, 13.27], [0.592, 10.435, 13.898], [9.597, 3.863, 4.041], [10.664, 13.839, 14.399], [0.333, 6.688, 11.958], [2.22, 13.09, 5.937], [5.722, 1.88, 14.377], [11.826, 11.976, 11.484], [9.589, 7.921, 11.997], [8.942, 8.031, 2.576], [13.973, 0.84, 12.801], [10.107, 12.814, 4.239], [13.181, 7.499, 3.489], [11.782, 11.255, 8.61], [13.337, 9.445, 11.992], [3.259, 0.496, 9.991], [2.459, 11.321, 11.795], [13.998, 9.927, 2.184], [0.818, 10.492, 6.015], [1.73, 12.788, 9.445], [12.972, 7.725, 7.776], [2.025, 4.653, 8.709], [8.358, 10.974, 5.769], [8.74, 10.694, 12.686], [3.81, 4.458, 3.673], [10.608, 0.111, 6.363], [11.158, 1.601, 12.974], [6.51, 9.384, 3.464], [13.043, 11.627, 4.563]], "Te": [[6.418, 9.234, 8.997], [8.963, 12.548, 8.133], [7.532, 14.016, 3.211], [1.352, 3.136, 4.64], [7.834, 6.799, 0.23], [7.762, 14.049, 14.124], [11.264, 4.947, 11.809], [12.356, 1.813, 4.743], [1.796, 9.898, 3.417], [4.187, 0.868, 2.079], [6.066, 10.03, 13.476], [4.282, 5.175, 6.98], [14.354, 9.994, 9.045], [0.314, 7.076, 5.721], [4.294, 12.068, 4.271], [10.909, 0.429, 2.094], [13.172, 13.334, 7.124], [8.134, 1.859, 5.957], [7.69, 2.89, 1.537], [9.572, 10.745, 1.185], [11.619, 9.282, 5.744], [0.894, 1.787, 8.933], [4.647, 7.952, 1.789], [2.916, 0.612, 12.8], [11.055, 5.583, 5.951], [4.078, 1.243, 6.233], [2.227, 7.83, 9.218], [7.924, 5.442, 8.444], [5.963, 13.236, 10.492], [12.024, 8.396, 14.53], [0.371, 13.876, 3.769], [10.361, 8.488, 9.312], [4.106, 11.573, 8.14], [7.649, 5.937, 4.371], [10.004, 14.579, 10.44], [7.211, 2.612, 11.785], [11.125, 4.743, 1.616], [1.765, 4.173, 12.238], [0.494, 6.24, 1.726], [5.383, 5.948, 11.423], [2.42, 7.854, 13.517], [13.709, 13.968, 10.526], [14.609, 2.427, 0.982], [4.43, 4.435, 14.49], [13.829, 12.836, 14.717], [11.753, 2.721, 8.786], [3.127, 11.691, 0.835]]}}, "structure_relaxed_by_dft": {"cubic_cell_side_angstrom": 14.899, "positions_angstrom": {"Ge": [[7.808, 0.149, 11.862], [3.075, 7.033, 4.119], [14.17, 4.182, 3.114], [7.361, 7.204, 10.496], [2.792, 3.267, 1.39], [14.824, 2.797, 11.186], [12.002, 2.325, 0.737], [12.821, 3.63, 6.571], [6.118, 5.357, 1.912], [8.342, 10.717, 10.037], [11.07, 5.488, 9.184], [13.565, 4.626, 10.05], [0.271, 4.67, 6.657], [3.083, 9.42, 7.06], [5.498, 2.133, 4.072], [9.223, 4.5, 14.652], [6.493, 13.148, 5.482]], "Sb": [[6.247, 3.608, 9.123], [13.54, 5.831, 14.317], [6.062, 0.001, 7.512], [1.348, 14.125, 0.949], [4.123, 8.664, 11.382], [6.916, 11.61, 1.605], [4.97, 7.597, 6.089], [4.481, 12.914, 13.431], [0.662, 10.626, 13.658], [9.507, 3.753, 4.154], [10.712, 13.974, 14.474], [0.349, 6.669, 12.109], [2.307, 13.214, 5.867], [5.732, 2.027, 14.477], [12.113, 12.133, 11.471], [9.345, 7.95, 12.214], [8.938, 8.054, 2.749], [14.062, 0.833, 12.986], [10.094, 12.941, 4.401], [13.096, 7.801, 2.797], [11.896, 11.475, 8.588], [13.54, 9.562, 11.759], [3.713, 0.459, 10.25], [2.682, 11.394, 11.726], [14.542, 10.157, 2.067], [0.721, 10.686, 5.955], [2.006, 13.036, 9.501], [12.844, 7.836, 7.323], [1.931, 4.807, 8.837], [8.274, 11.178, 5.961], [8.598, 10.731, 12.773], [3.907, 4.361, 3.634], [10.828, 0.004, 6.525], [11.206, 1.62, 13.086], [6.442, 9.381, 3.522], [13.432, 11.776, 4.228]], "Te": [[6.374, 9.232, 9.09], [8.882, 12.749, 8.317], [7.791, 14.41, 3.574], [1.342, 3.271, 4.683], [7.884, 6.89, 0.33], [7.82, 14.32, 14.381], [11.607, 5.059, 11.9], [12.511, 1.678, 4.851], [1.973, 9.736, 3.641], [4.146, 0.918, 1.971], [6.051, 10.227, 13.847], [4.268, 4.907, 7.102], [14.372, 10.026, 9.015], [0.121, 7.104, 5.625], [4.376, 12.492, 4.093], [11.068, 0.289, 2.09], [13.24, 13.564, 7.186], [7.875, 2.166, 7.164], [7.762, 2.939, 1.452], [9.566, 10.801, 1.477], [11.641, 9.616, 5.5], [1.217, 1.94, 8.979], [4.582, 7.919, 1.945], [2.93, 0.642, 12.95], [11.155, 5.516, 5.843], [3.963, 1.212, 6.08], [2.25, 8.066, 9.27], [8.231, 5.569, 8.59], [6.037, 13.435, 10.809], [12.063, 8.17, 0.032], [0.447, 14.085, 3.648], [10.347, 8.935, 9.709], [4.225, 11.776, 7.998], [7.637, 5.845, 4.456], [10.046, 14.706, 10.654], [7.364, 2.731, 11.925], [11.071, 4.651, 1.815], [1.765, 4.174, 12.429], [0.449, 6.312, 1.744], [5.332, 5.925, 11.444], [2.352, 7.895, 13.662], [13.947, 14.154, 10.666], [14.603, 2.457, 1.112], [4.489, 4.608, 14.619], [13.865, 12.922, 14.687], [11.799, 2.825, 8.872], [2.959, 11.822, 0.841]]}}, "run_times": ["melt and quench on a learned NEP in LAMMPS, and an anneal on PET-MAD-S 1.6, 6 runs (100 atoms): 1,122 to 1,971 s each on 4 vCPUs (AMD EPYC).", "r²SCAN+rVV10 relaxation in VASP, 5 runs (100 atoms): 997 to 1,810 s each on 16 vCPUs (AMD EPYC, Intel Xeon).", "r²SCAN response to a field in VASP, 2 runs (100 atoms): 3,301 to 6,467 s each on 16 vCPUs (AMD EPYC).", "r²SCAN+rVV10 force constants in VASP (100 atoms): 1,087 s on 16 vCPUs (AMD EPYC).", "r²SCAN+rVV10 elastic constants in VASP, 5 runs (100 atoms): 1,529 to 2,137 s each on 16 vCPUs (AMD EPYC).", "HSE06 levels in VASP, 4 runs (100 atoms): 230 to 254 s each on 16 vCPUs (AMD EPYC, Intel Xeon).", "r²SCAN optical spectrum in VASP, 4 runs (100 atoms): 717 to 1,128 s each on 16 vCPUs (AMD EPYC).", "r²SCAN response to a field in VASP, with no result, 2 runs: 162 to 11,139 s each on 16 vCPUs (AMD EPYC)."]}